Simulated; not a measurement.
{"formula": "Ba4TiSb4", "space_group": "P4_2/nmc", "property": "point defect", "of": {"defect": "Te on Sb's site"}, "method": {"name": "r²SCAN+rVV10 supercell at one k-point, searched from several starting structures in PBEsol, corrected for its size, and set against HSE06's band edges", "program": "VASP 6.6.1, with our DFT code for the band edges and the permittivity, our DFT code for the search for higher spins, and pydefect 0.10.1 for the correction"}, "notes": ["Charges from +1 to −1 were calculated, in a supercell of 54 atoms whose images lie 10.0 Å apart. There, at one mean-value k-point, away from Γ, VASP relaxed nine defect structures with PBEsol, and then, with r²SCAN+rVV10, the best at each charge that the defect held. A relaxation stops, often at its first step in the second functional, once it is predicted to gain under 4 meV more in the first or 8 meV in the second, and that gain is counted. One that runs out of steps may have up to 50 meV left. The size correction (after Kumagai and Oba) uses a static permittivity of 16.5 to 17.0 by axis.", "The remaining notes are on the crystal's structure and ground state.", "Without spin–orbit coupling, a narrow gap in r²SCAN+rVV10 of a compound of Sb, Te, Hg or Tl can be too wide as well as too narrow.", "With spin–orbit coupling a gap in r²SCAN+rVV10 is usually too narrow, so it needn't be nearer the real one than the gap without."], "values": {"host_band_gap_eV": 1.09, "stable_charges": [1, 0, -1], "further_charges_may_be_stable": true, "transition_levels": [{"charges": "+1/0", "above_valence_band_eV": 0.82, "below_conduction_band_eV": 0.26}, {"charges": "0/-1", "above_valence_band_eV": 1.03, "below_conduction_band_eV": 0.05}], "formation_energy_with_fermi_level_at_valence_band_top_eV": {"+1": 0.12, "0": 0.94, "-1": 1.98}, "formation_energy_with_fermi_level_in_mid_gap_eV": 0.67, "growth_for_these_energies": {"favours_the_defect": "most", "chemical_potentials_from_elements_at_0_K_eV": {"Te": -2.26, "Sb": -0.5}, "in_equilibrium_with": ["the phases into which the crystal would decompose, in its place", "solid Ba₅Sb₄ from the Materials Project", "solid Ti₁₀Sb₇ (structure by analogy)", "solid TiSb from the Materials Project", "solid BaTe from the Materials Project"]}, "unpaired_electrons": {"+1": 0, "0": 1, "-1": 2}, "capture_of_a_carrier": {"charge_before": 0, "captures": "hole", "zero_phonon_line_eV": 0.82, "relaxation_energy_eV": 0.25, "mean_phonon_energy_meV": 17, "huang_rhys_factor": null, "classical_barrier_to_nonradiative_capture_eV": null, "emission_peak_if_radiative_eV": 0.57, "emission_width_at_300_K_eV": 0.27}}, "structure": {"origin_choice": 2, "cell": {"a": 9.975, "c": 7.267}, "sites": [["Ba", "8g", 0.25, 0.0228, 0.5653], ["Ti", "2a", 0.75, 0.25, 0.75], ["Sb", "8g", 0.25, 0.5249, 0.0484]], "relaxed_in": "r²SCAN+rVV10", "starting_structure": "a calculated one from the Alexandria database"}, "ground_state": {"method": "r²SCAN+rVV10", "program": "our DFT code", "energy_above_hull_meV_per_atom": 17, "magnetic_order": "none"}, "notes_on_the_results": {"notes": ["Aligned by the mean electrostatic potential, HSE06's valence-band top lies 0.16 eV below r²SCAN+rVV10's, and its conduction-band bottom 0.13 eV above r²SCAN+rVV10's, whose gap is 0.79 eV with the supercell's settings. These values leave out spin–orbit coupling, which narrows the ground state's gap by 0.15 eV. Unless it is said below, a deep level stays put while those edges move, so its depth changes by that edge's shift.", "At a charge of +1, it has 1 Ti at 2.74 Å and 5 Ba at 3.58 to 3.66 Å, where Sb had 1 Ti at 2.68 Å and 5 Ba at 3.54 to 3.62 Å. At a charge of 0, with one unpaired electron and 77% of the atoms' spin on one Ti, it has 1 Ti at 2.83 Å and 6 Ba at 3.54 to 3.78 Å, where Sb had 1 Ti at 2.68 Å and 6 Ba at 3.54 to 3.79 Å. At a charge of −1, with two unpaired electrons and 58% of the atoms' spin on one Ti, it has 1 Ti at 2.87 Å and 6 Ba at 3.53 to 3.73 Å, where Sb had 1 Ti at 2.68 Å and 6 Ba at 3.54 to 3.79 Å.", "These energies put the crystal 17 meV per atom above its competing phases of other formulas, which is within the functional's error, so it is taken as level with them, which narrows the chemical potentials' range or fixes them.", "Where a closed shell's last filled and first empty orbitals lay close in energy and were at least partly localised, our DFT code relaxed it in r²SCAN+rVV10 both without spin and as a triplet. For the charge of −1, where they lay 0.03 eV apart, the triplet was then relaxed in VASP too, and there it lies 0.49 eV lower than the closed shell once the spread carriers have moved with the band edges (0.23 eV lower before), and so takes its place. No state with opposed spins and no net moment was sought.", "At a charge of 0 the defect can capture a hole from the valence-band top, which frees 0.82 eV. The atoms then move, by 3.2 amu^½ Å in mass-weighted distance, and give 0.25 eV to phonons, so the emission peaks at 0.57 eV. Of that relaxation, 0.05 eV is the correction for the cell's size, mostly for the ions' polarisation beyond it. The motion and its forces are only those within the cell. By the forces that set off that motion, the phonons' mean energy is 17 meV. That makes the band 0.15 eV wide at half its height in the cold, and 0.27 eV at 300 K. The classical barrier to capture and the Huang–Rhys factor are too sensitive to the small forces that were left on the initial structure to be given. Any error in HSE06's gap passes into these energies. Stiff modes rule the phonons' mean energy, so a Huang–Rhys factor made from it would be a lower bound. In our tests in GaN, this method's emission peaks were 0.15 to 0.9 eV too low.", "At a charge of −1 the extra electrons spread widely from each of the search's usual starting structures that settled in PBEsol, whose conduction band lies too low. So three distorted starting structures were relaxed again at a k-point where that band lies 0.11 eV higher. None gave a settled structure with those electrons localised in the gap. The triplet at that charge comes from a separate test. A DX centre isn't ruled out.", "The level (0/−1) lies inside r²SCAN's own conduction band, and would leave the gap if it moved with that edge to HSE06's. The level (0/−1) lies so near the conduction-band bottom that the charge −1 may not be stable. The charge 0 is stable by only 0.11 eV, which is within this method's error, so it may not be stable at all. Each charge's spin was chosen at a k-point that splits degenerate levels, and in PBEsol unless another came close there or a triplet was run as above, so a higher one may be the true one. Only the nearest neighbours are listed, so longer bonds may be left out.", "The remaining notes are on the crystal's structure and ground state.", "Another structure of this formula, one built by analogy with a form of Ba₄TiAs₄, in space group P-43n, lies 17 meV per atom below the crystal."], "on_the_method": {"known_error": "Twenty donors' levels were 0.15 eV from measured ones on average, but the seven deeper than 0.1 eV were 0.4 off and the worst 1.4; formation energies were 0.5 eV off for Schottky and Frenkel pairs, nearly all in halides, and a like calculation of neutral oxygen vacancies was 0.8 eV off."}}, "run_times": {"this_property": ["Our DFT code, r²SCAN single point, 2 runs (18 atoms): 16 s (16 k-points) and 27 s (54 k-points) on 4 vCPUs (AMD EPYC).", "Our DFT code, r²SCAN single point with band energies, 3 runs (18 atoms, 54 k-points): from 12 s (bands at 9 k-points) to 19 s (bands at 38 k-points) on 16 vCPUs (AMD EPYC), summing to 43 s.", "Our DFT code, HSE06 single point with band energies (18 atoms, 36 k-points, bands at 5 k-points): 5.9 min on 32 vCPUs (Intel Xeon).", "Our DFT code, r²SCAN single point with band energies (18 atoms, 36 k-points, bands at 4 k-points): 32 s on 4 vCPUs (Intel Xeon).", "Our DFT code, r²SCAN DFPT Γ-point phonons, permittivity and Born charges with their ground state (18 atoms, 54 k-points, further k-points of its own for the field's response): 1.8 min on 16 vCPUs (AMD EPYC).", "pydefect, finite-size charge corrections, 16 runs: 2 to 5 s each on 4 vCPUs, summing to 46 s.", "Our DFT code, r²SCAN+rVV10 relaxation of a supercell's atoms, to compare its spins, 2 runs (54 atoms, 1 k-point): 58 s (2 steps) and 9.7 min (spin-polarised, 5 steps) on 4 vCPUs (Intel Xeon).", "Its runs, timed or not, include those on the perfect crystal, and any on an element, but not those behind its hull of competing phases."]}}